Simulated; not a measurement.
{"formula": "Mg5In6", "space_group": "C2/m", "property": "Bader charges", "method": {"name": "r²SCAN, with Bader's analysis of the density", "program": "our DFT code", "known_error": "In our tests on over 100 crystals, our DFT code's and VASP's mean charges of an element differed by 0.01 e in the median, and by about 0.3 e at most, in perchlorates, where our DFT code's match a calculation with all the electrons."}, "notes": ["A Bader charge is not an oxidation state: in a salt it's usually smaller, and in an alloy it also counts how the atoms share the space.", "Our own script averages the atoms' charges, and gives any maximum of the density on a bond between two like atoms of a non-metal or metalloid to those atoms.", "Electrons between the atoms, as in an electride, count as an atom's unless the density has a maximum there."], "values": {"mean_charges_e": {"Mg": 1.36, "In": -1.14}, "mean_basin_volumes_Å3": {"Mg": 9.0, "In": 36.3}}, "structure": {"cell": {"a": 8.624, "b": 11.879, "c": 5.532, "beta": 112.22}, "sites": [["Mg", "2a", 0, 0, 0], ["Mg", "4g", 0, 0.2773, 0], ["Mg", "4h", 0, 0.1361, 0.5], ["In", "4i", 0.3065, 0, 0.8449], ["In", "8j", 0.1931, 0.3613, 0.6496]], "relaxed_in": "r²SCAN", "starting_structure": "a calculated one from the Alexandria database"}, "ground_state": {"method": "r²SCAN", "program": "our DFT code", "energy_above_hull_meV_per_atom": 55, "magnetic_order": "none"}, "notes_on_the_results": {"notes": ["The remaining notes are on the crystal's structure and ground state.", "Another structure of this formula, one from Alexandria in space group C2/m too but with its atoms arranged differently, lies 33 meV per atom below the crystal."]}, "run_times": {"this_property": ["Our DFT code, r²SCAN single point with Bader charges (11 atoms, 320 k-points): 24 s on 16 vCPUs (Intel Xeon)."]}}